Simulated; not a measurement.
{"formula": "BaSn5", "space_group": "P6/mmm", "property": "sound speeds, the Debye temperature, and rough estimates of the thermal conductivity", "method": {"name": "Christoffel's equation for sound, starting from the crystal as relaxed in vdW-DF2", "program": "VASP 6.6.1", "run_in": "vdW-DF2", "by_quantity": ["Debye temperature, longitudinal speed of sound, transverse speed of sound: vdW-DF2, from the elastic constants"], "in_general": "The elastic constants, from strained cells in the ground state's own method, give the speeds and the Debye temperature. Cahill's model gives the conductivity of a glass, and Slack's formula a rough one for the crystal, with no scattering calculated and the anharmonicity guessed from Poisson's ratio. In our test on 51 measured crystals, with r²SCAN's elastic constants, Slack's was typically off by a factor of 2.6, either way. The ground state's own program gives the stresses. Our own scripts fit the elastic constants to them, and apply the published formulas."}, "structure": {"cell": {"a": 5.691, "c": 7.454}, "sites": [["Ba", "1a", 0, 0, 0], ["Sn", "1b", 0, 0, 0.5], ["Sn", "4h", "1/3", "2/3", 0.2888]], "relaxed_in": "vdW-DF2", "starting_structure": "a calculated one from the Materials Project"}, "values": {"longitudinal_sound_speed_of_a_polycrystal_in_km/s": 2.6, "shear_sound_speed_of_a_polycrystal_in_km/s": 1.21, "Debye_mean_of_the_sound_speeds_in_km/s": 1.3, "highest_sound_speed_in_any_direction_in_km/s": 2.84, "lowest_sound_speed_in_any_direction_in_km/s": 0.83, "acoustic_impedance_of_a_polycrystal_in_MRayl": 15.1, "Debye_temperature_from_the_elastic_constants_in_K": 119, "least_lattice_thermal_conductivity_at_300_K_by_Cahill's_model_in_W/(m_K)": 0.26, "lattice_thermal_conductivity_at_300_K_by_Slack's_formula_in_W/(m_K)": null}, "notes_on_the_results": {"notes": ["Sound, from the elastic constants by VASP's vdW-DF2: in a polycrystal 2.60 km/s lengthwise and 1.21 in shear, from a bulk modulus of 28.1 GPa, a shear modulus of 8.5 GPa and a density of 5.80 g/cm³. Its acoustic impedance is 15.1 MRayl.", "The three waves' speeds in km/s are 2.70, 1.41 and 0.83 along a; 2.84, 1.41 and 1.41 along c. Over all directions they range from 0.83 to 2.84.", "Debye temperature: 119 K, from a mean speed of 1.30 km/s, which is over the single crystal's directions and weights the slowest waves most.", "Cahill's model gives 0.26 W/(m K) at 300 K for the conductivity that its lattice would have as a glass, which is roughly the least that it could have.", "In vdW-DF2 it is a metal, whose electrons carry and scatter heat, so Slack's estimate is left out."]}, "run_times": {"this_calculation": ["The learned potential PET-OMat, finite-difference Hessian to precondition DFT's relaxation, 4 runs (6 atoms): 11 s each on 4 vCPUs (AMD EPYC), summing to 44 s.", "VASP, vdW-DF2 relaxation in a fixed cell for the elastic constants, 4 runs (6 atoms, 1,296 k-points): from 11 min (4 steps) to 47 min (7 steps) on 16 vCPUs, summing to 2.1 h.", "Together these used 33 vCPU-hours."]}}